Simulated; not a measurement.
{"formula": "Ag2Au8Si", "space_group": "Imm2", "property": "Bader charges", "method": {"name": "r²SCAN, with Bader's analysis of the density", "program": "our DFT code", "known_error": "In our tests on over 100 crystals, our DFT code's and VASP's mean charges of an element differed by 0.01 e in the median, and by about 0.3 e at most, in perchlorates, where our DFT code's match a calculation with all the electrons."}, "notes": ["Sites are numbered by element in the order of the structure's list, and are given only where an element's atoms differ by 0.05 e or more.", "A Bader charge is not an oxidation state: in a salt it's usually smaller, and in an alloy it also counts how the atoms share the space.", "Our own script averages the atoms' charges, and gives any maximum of the density on a bond between two like atoms of a non-metal or metalloid to those atoms.", "Electrons between the atoms, as in an electride, count as an atom's unless the density has a maximum there.", "The values leave out spin–orbit coupling."], "values": {"mean_charges_e": {"Ag": 0.29, "Au": -0.23, "Si": 1.24}, "charges_of_unlike_sites_e": {"Au1": -0.24, "Au2": -0.11, "Au3": -0.28}, "mean_basin_volumes_Å3": {"Ag": 15.4, "Au": 19.3, "Si": 9.7}}, "structure": {"cell": {"a": 5.999, "b": 13.581, "c": 4.788}, "sites": [["Ag", "4d", 0, 0.3121, 0], ["Au", "4c", 0.2602, 0, 0.4746], ["Au", "4d", 0, 0.1896, 0.4978], ["Au", "8e", 0.2355, 0.3711, 0.5007], ["Si", "2a", 0, 0, 0.8789]], "relaxed_in": "r²SCAN", "starting_structure": "a calculated one from the Alexandria database"}, "ground_state": {"method": "r²SCAN", "program": "our DFT code", "energy_above_hull_meV_per_atom": 37, "magnetic_order": "none"}, "notes_on_the_results": {"notes": ["The remaining notes are on the crystal's structure and ground state.", "The crystal's relaxation began in space group Cm with 11 atoms in the primitive cell, and ended within 0.03 Å of the higher symmetry of space group Imm2."]}, "run_times": {"this_property": ["Our DFT code, r²SCAN single point with Bader charges (11 atoms, 480 k-points): 33 s on 16 vCPUs (AMD EPYC)."]}}